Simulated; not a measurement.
{"formula": "Nb3NiRu2", "space_group": "Cmmm", "property": "electric field gradients and quadrupole couplings", "method": {"name": "r²SCAN", "program": "our DFT code", "known_error": "In our tests on 74 crystals, 83 quadrupole couplings of various elements lay typically 10% from the measured ones, and within 25% four times in five, though small ones can be far off."}, "notes": ["The gradients are for atoms at rest. Vzz is the tensor's principal value of largest size. A coupling is the size of eQVzz/h, for the isotope's tabulated quadrupole moment Q (Stone, IAEA, INDC(NDS)-0833, 2021). A site's number counts its element's sites in the structure's order.", "The gradient at Ni is less sure than the known error says. In our repeats of gradients over 0.3 × 10²¹ V/m² that passed our other checks, our DFT code's and VASP's sizes differed by over a quarter at 17 of 48 sites of Ni and 12 of 44 of Ir, against 4% of all others."], "caution": "Some of these results are doubtful; see the notes after them.", "structure": {"cell": {"a": 4.329, "b": 13.334, "c": 6.36}, "sites": [["Nb", "4k", 0, 0, 0.2579], ["Nb", "8n", 0, 0.3226, 0.2336], ["Ni", "4i", 0, 0.1375, 0], ["Ru", "2b", 0.5, 0, 0], ["Ru", "2c", 0.5, 0, 0.5], ["Ru", "4j", 0, 0.1663, 0.5]], "relaxed_in": "r²SCAN", "starting_structure": "a calculated one from the Alexandria database"}, "values": {"sites": {"Nb1": {"Vzz_1e21_V_per_m2": -2.43, "asymmetry": 0.25, "Vzz_axis": "along c", "isotope": "93Nb", "quadrupole_coupling_size_MHz": 18.8, "highest_NQR_line_MHz": 3.12}, "Nb2": {"Vzz_1e21_V_per_m2": 4.5, "asymmetry": 0.52, "Vzz_axis": "at 73° to its shortest bond (to Ni)", "isotope": "93Nb", "quadrupole_coupling_size_MHz": 34.9, "highest_NQR_line_MHz": 5.68}, "Ni": {"Vzz_1e21_V_per_m2": 2.7, "asymmetry": 0.51, "isotope": "61Ni", "quadrupole_coupling_size_MHz": 10.6, "highest_NQR_line_MHz": 5.51}, "Ru1": {"Vzz_1e21_V_per_m2": 6.97, "asymmetry": 0.55, "isotope": "101Ru", "quadrupole_coupling_size_MHz": 77.6, "highest_NQR_line_MHz": 22.1}, "Ru2": {"Vzz_1e21_V_per_m2": -5.66, "asymmetry": 0.37, "isotope": "101Ru", "quadrupole_coupling_size_MHz": 63.0, "highest_NQR_line_MHz": 18.4}, "Ru3": {"Vzz_1e21_V_per_m2": -1.37, "asymmetry": 0.27, "isotope": "101Ru", "quadrupole_coupling_size_MHz": 15.2, "highest_NQR_line_MHz": 4.51}}}, "ground_state": {"method": "r²SCAN", "program": "our DFT code", "energy_above_hull_meV_per_atom": 83, "magnetic_order": "none"}, "notes_on_the_results": {"notes": ["By Löwdin's projections, Nb1's d orbitals hold 4.21 electrons, and dxy + dx²−y² − (dxz + dyz)/2 − dz² is −0.08, with z along the axis of Vzz; Nb2's d orbitals hold 4.26 electrons, and dxy + dx²−y² − (dxz + dyz)/2 − dz² is +0.02, with z along the axis of Vzz. These counts move charge from anions to cations, so they compare only between sites with like neighbours, and to about 0.03 electron. A positive imbalance makes Vzz more positive, but uneven p orbitals, which aren't counted, often outweigh it.", "At Ni, Ru1, Ru2 and Ru3, a coarser mesh of k-points may change the gradient by up to a quarter, or by 0.04 × 10²¹ V/m² where it is small."]}, "run_times": {"this_property": ["Our DFT code, r²SCAN single point with electric field gradients (12 atoms, 1,050 k-points): 16 s on 16 vCPUs (AMD EPYC).", "Our DFT code, r²SCAN single point with electric field gradients (12 atoms, 480 k-points): 57 s on 4 vCPUs (Intel Xeon).", "Our DFT code, r²SCAN single point (12 atoms, 480 k-points): 66 s on 4 vCPUs (Intel Xeon).", "Together these used 12 vCPU-minutes."]}}